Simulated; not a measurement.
{"formula": "Nd2Ti2O7", "space_group": "P2_1", "property": "the electronic and static permittivities, Born charges and optical vibrations at Γ", "method": {"name": "the dielectric response, starting from the crystal as relaxed in HSEsol", "program": "our DFT code", "run_in": "HSEsol", "by_quantity": ["birefringence: HSEsol, of the electrons alone, at long wavelengths; in size", "refractive index: HSEsol, of the electrons alone, at long wavelengths"], "in_general": "Perturbation theory gives the electronic permittivity and, except in most magnets, the Born charges. Where it can't take the ground state's functional, another stands in. Harmonic vibrations give the ions' part. Against measurements, r²SCAN's electronic permittivity was typically 5% off (HSE06's 2%), at worst 31% high or 66% low, and the top frequency 3%. Across 120 crystals, r²SCAN's static permittivity was typically 4% off below 20, and 21% above. Our DFT code gives the electrons' response and force constants. A repeat uses VASP. Our own scripts take slopes where runs give only forces or Berry phases, impose symmetry and sum rules, find the modes, and apply Gonze and Lee's formulas.", "caveats": ["Our DFT code calculated the response to a field and the vibrations at Γ by perturbation theory in HSEsol, for the relaxed crystal. The force constants come from a coarser k-mesh than usual, and are corrected by the change that r²SCAN shows between the two. The field's k-mesh was a little too coarse. So the response is corrected by two thirds of the change that r²SCAN shows from that mesh to a converged one, since HSE06's electronic permittivity changed by about that share in our tests.", "Our PAW files hold the 4f electrons of Nd in the core, as those of a trivalent ion, so its 4f moments and levels are left out unless a method treats that shell by name."]}, "values": {"electronic_permittivity": 4.74, "static_permittivity": 33.2, "refractive_index": 2.178, "birefringence": 0.091, "lowest_optical_vibration_at_Γ_in_cm⁻¹": 63, "highest_vibration_at_Γ_without_the_longitudinal_shift_in_cm⁻¹": 844, "highest_vibration_at_Γ_with_the_longitudinal_shift_in_cm⁻¹": 877}, "structure": {"cell": {"a": 7.6, "b": 5.427, "c": 12.961, "beta": 98.5}, "sites": [["Nd", "2a", 0.1453, 0, 0.0718], ["Nd", "2a", 0.2289, 0.5943, 0.4094], ["Nd", "2a", 0.2812, 0.1054, 0.6203], ["Nd", "2a", 0.3509, 0.5687, 0.8827], ["Ti", "2a", 0.0312, 0.5909, 0.6186], ["Ti", "2a", 0.0736, 0.068, 0.82], ["Ti", "2a", 0.4146, 0.5601, 0.1748], ["Ti", "2a", 0.4722, 0.0926, 0.3789], ["O", "2a", 0.0231, 0.9056, 0.6833], ["O", "2a", 0.0416, 0.3301, 0.5184], ["O", "2a", 0.0788, 0.8003, 0.9059], ["O", "2a", 0.1152, 0.3923, 0.7263], ["O", "2a", 0.1296, 0.2844, 0.9284], ["O", "2a", 0.1742, 0.659, 0.1961], ["O", "2a", 0.2231, 0.0395, 0.392], ["O", "2a", 0.2727, 0.6778, 0.5917], ["O", "2a", 0.3269, 0.002, 0.8059], ["O", "2a", 0.3741, 0.2773, 0.1117], ["O", "2a", 0.4092, 0.768, 0.059], ["O", "2a", 0.4335, 0.4102, 0.3184], ["O", "2a", 0.4682, 0.3309, 0.5202], ["O", "2a", 0.4976, 0.3974, 0.7294]], "relaxed_in": "HSEsol", "starting_structure": "a measured one from the Crystallography Open Database"}, "notes_on_the_results": {"notes": ["Our DFT code calculated the response to a field and the vibrations at Γ by perturbation theory in HSEsol, for the relaxed crystal. The force constants come from a coarser k-mesh than usual, and are corrected by the change that r²SCAN shows between the two. The field's k-mesh was a little too coarse. So the response is corrected by two thirds of the change that r²SCAN shows from that mesh to a converged one, since HSE06's electronic permittivity changed by about that share in our tests. Uncorrected, its mean is 4.70.", "Electronic permittivity ε∞, with the ions held: 4.89 along b, and from 4.50 to 4.84 in the plane of a and c, with a mean of 4.74. Well below the gap and above the vibrations, the mean gives a refractive index of 2.178, and the birefringence is 0.091.", "Born charges in e, as means over directions, with their range over an element's sites: Nd +3.88 to +4.26, Ti +5.37 to +5.54, O −2.94 to −2.55.", "Static permittivity, with the ions free and the cell held: 32.9 along b, and from 25.1 to 41.5 in the plane of a and c, with a mean of 33.2. Of the 28.4 that the ions add to the mean, 3.03 comes from the vibration at 224 cm⁻¹ (kinetic energy 45% Ti, 42% O and 13% Nd). The lowest vibration that adds 0.1 or more is at 63 cm⁻¹ (77% Nd, 13% O and 10% Ti), and adds 1.26. The polar vibrations' mean frequency, weighted by what each adds and taken over inverse squares, is 147 cm⁻¹.", "Optical vibrations at Γ, without the longitudinal shift, run from 63 to 844 cm⁻¹, and number 129. The lowest one's kinetic energy is 77% Nd, 13% O and 10% Ti, and the highest one's 87% O and 13% Ti. With the field that a long polar wave brings, the highest frequency in any direction is 877 cm⁻¹, and that vibration's kinetic energy is 81% O and 18% Ti."]}, "run_times": {"this_calculation": ["Our DFT code, HSEsol DFPT Γ-point phonons with their ground state (44 atoms, 8 k-points): 3.5 h on 32 vCPUs (AMD EPYC).", "Our DFT code, r²SCAN DFPT Γ-point phonons with their ground state, 2 runs (44 atoms): 32 min (8 k-points) and 71 min (18 k-points) on 16 vCPUs (AMD EPYC).", "Our DFT code, HSEsol single point (44 atoms, 6 k-points): 3.1 min on 16 vCPUs (AMD EPYC).", "Our DFT code, HSEsol DFPT permittivity and Born charges with their ground state (44 atoms, 6 k-points): 17 min on 16 vCPUs (AMD EPYC).", "Our DFT code, r²SCAN DFPT permittivity and Born charges with their ground state, 2 runs (44 atoms): 2.8 min (6 k-points) and 22 min (18 k-points, 6×6×6 k-mesh for the field's response in a reduced basis) on 16 vCPUs.", "Together these used 151 vCPU-hours."]}}